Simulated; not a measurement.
{"formula": "CoBrF", "space_group": "C2/m", "property": "effective masses", "method": {"name": "r²SCAN+U+rVV10 without spin–orbit coupling or phonons, as the bare bands' conductivity masses, averaged over each edge's carriers at 300 K", "program": "The DFT code and BoltzTraP2 26.3.1"}, "notes": ["The layers lie in the bc plane.", "A carrier's mass is the harmonic mean over directions.", "The distance to the next band is the least at one k-point, among the states within 0.1 eV of the edge.", "The moments are held in their order, which a real crystal may have lost at 300 K. Another order, even of nearly the same energy, can halve or double a heavy mass.", "Values are capped at 50 mₑ. A heavier mass is only rough, and the interpolation's noise can make it far too light.", "These masses can depend strongly on the U, and with the same U two codes differed by a quarter in one of our tests. Real carriers in such a crystal may hop as small polarons, which are left out.", "The remaining notes are on the crystal's structure and ground state.", "In our tests on five chlorides and bromides, the gap in r²SCAN with a U was up to 1.5 eV too narrow. We have tested no fluoride, whose gap may be several eV too narrow.", "r²SCAN+U+rVV10 can choose the wrong magnetic order, or give one to a crystal that really has none."], "caution": "Some of these results are doubtful; see the notes after them.", "structure": {"cell": {"a": 11.587, "b": 3.484, "c": 5.803, "beta": 110.23}, "sites": [["Co", "4i", 0.2517, 0, 0.2355], ["Br", "4i", 0.3938, 0, 0.6797], ["F", "4i", 0.1747, 0, 0.8617]], "relaxed_in": "r²SCAN+U+rVV10 (U = 2.3 eV on Co)", "starting_structure": "a calculated one from the Alexandria database"}, "values": {"electron_mass_mₑ": 20, "electron_masses_by_direction_mₑ": {"along b": 8.3, "at 22° from [101]": "over 50", "at 16° from [10−1]": "over 50"}, "electron_mass_within_layers_mₑ": 15, "electron_density_of_states_mass_mₑ": 11, "effective_density_of_conduction_states_at_300_K_per_cm3": 8.6e+20, "distance_to_the_next_conduction_band_of_its_spin_eV": 0.07, "hole_mass_mₑ": 1.1, "hole_masses_by_direction_mₑ": {"along b": 0.39, "at 25° from [101]": 6.0, "at 13° from [10−1]": "over 50"}, "hole_mass_within_layers_mₑ": 0.76, "hole_density_of_states_mass_mₑ": 2.9, "effective_density_of_valence_states_at_300_K_per_cm3": 1.3e+20, "distance_to_the_next_valence_band_of_its_spin_eV": 0.13}, "ground_state": {"method": "r²SCAN+U+rVV10", "program": "dft", "energy_above_hull_meV_per_atom": 65, "magnetic_order": "antiferromagnetic"}, "notes_on_the_results": {"notes": ["Electrons: 8.32 mₑ along b, 60 at 22° from [101] and 76 at 16° from [10−1], with a harmonic mean of 20.0. Within the layers the mass runs from 8.32 mₑ along b to 70 along c, with a harmonic mean of 14.9, or 14.3 with the heavier counted as 50. Their density-of-states mass, with all bands and valleys, is 10.6 mₑ. At the edge's own wavevector, the next band of its spin lies 0.30 eV higher. Among the states within 0.1 eV of the edge, that vertical distance falls to about 0.07 eV.", "Holes: 0.39 mₑ along b, 5.97 at 25° from [101] and 120 at 13° from [10−1], with a harmonic mean of 1.09. Within the layers the mass runs from 0.39 mₑ along b to 16.8 along c, with a harmonic mean of 0.76. Their density-of-states mass, with all bands and valleys, is 2.95 mₑ. At the edge's own wavevector, the next band of its spin lies 0.20 eV lower. Among the states within 0.1 eV of the edge, that vertical distance falls to about 0.13 eV.", "The magnetic cell is twice as large as the crystal's primitive cell. That folds the bands, so the next band can be the same one, brought from another wavevector."], "on_the_method": {"known_error": "We have no test on magnets or on bands as narrow as its electrons', whose masses depend strongly on the functional and the U, and whose real carriers often hop as small polarons."}}, "run_times": {"this_property": ["r²SCAN+U+rVV10 single point with band energies, 5 runs (12 atoms, 240 k-points, spin-polarised): from 19 s (bands at 170 k-points) to 38 s (bands at 320 k-points) on 16 vCPUs (Intel Xeon), summing to 2.4 min.", "BoltzTraP2, band interpolation and Boltzmann transport (12 atoms, 10 bands, 466 irreducible k-points): 6 s on 4 vCPUs (Intel Xeon).", "Together these used 39 vCPU-minutes."]}}